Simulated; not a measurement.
{"formula": "C22H26Br2CuN2O4", "space_group": "P-1", "property": "magnetic ground state among collinear orders", "method": {"name": "r²SCAN+rVV10", "program": "dft", "known_error": "On insulators without a U in our tests, it told rightly whether a magnet has a net moment or is an antiferromagnet in 124 of 135, missed measured ordered moments by 0.4 μB on average, and gave an order to 9 of 22 that really have none. Its competing phases and elements may have used any of our builds. Put on one zero, their energies agreed within 0.13 meV per atom in nine of ten, but about one magnetic run in fifty ended in another state."}, "notes": ["The moments are spins alone, and a site's is that within a sphere whose radius is about 0.4 of its atom's shortest bond.", "A label such as O2 counts that element's sites, in the structure's order.", "r²SCAN binds monovalent Cu in oxides too weakly against divalent Cu and the metal, by about 0.1 eV for each Cu atom in our test against measurement. So it makes Cu₂O unstable against CuO and Cu, though the real one is stable.", "Without a U, the gap in r²SCAN+rVV10 of a compound with moments on an open d shell can be several times too narrow."], "caution": "Some of these results are doubtful; see the notes after them.", "values": {"magnetic_order": "ferromagnetic", "kind_of_order_is_decided_in_this_method": false, "net_moment_μB_per_formula_unit": 1.0, "magnetisation_T": 0.021, "site_moments_μB": {"N": 0.05, "Cu": 0.64, "O2": 0.07}, "list_of_orders": [{"order": "spins opposed in all of the Cu–Cu pairs at 5.70 Å, all at 8.85 Å and all at 11.90 Å", "energy_meV_per_magnetic_atom": -0.4}, {"order": "spins opposed in all of the Cu–Cu pairs at 5.70 Å, all at 8.85 Å and none at 11.90 Å", "energy_meV_per_magnetic_atom": -0.4}, {"order": "spins opposed in none of the Cu–Cu pairs at 5.70 Å, all at 8.85 Å and none at 11.90 Å", "energy_meV_per_magnetic_atom": -0.4}, {"order": "spins opposed in none of the Cu–Cu pairs at 5.70 Å, all at 8.85 Å and all at 11.90 Å", "energy_meV_per_magnetic_atom": -0.4}, {"order": "parallel spins", "energy_meV_per_magnetic_atom": 0}]}, "structure": {"cell": {"a": 5.701, "b": 8.845, "c": 11.903, "alpha": 72.16, "beta": 81.89, "gamma": 72.08}, "sites": [["N", "2i", 0.0029, 0.7723, 0.024], ["H", "2i", -0.0066, 0.8094, 0.4672], ["H", "2i", 0.0574, 0.3763, 0.4403], ["H", "2i", 0.051, 0.0823, 0.3517], ["H", "2i", 0.0977, 0.2727, 0.2629], ["H", "2i", 0.1119, 0.5228, 0.0963], ["H", "2i", 0.1347, 0.7968, 0.7697], ["H", "2i", 0.1696, 0.3898, 0.6393], ["H", "2i", 0.2104, 0.6191, 0.4624], ["H", "2i", 0.2624, 0.1421, 0.0729], ["H", "2i", 0.3072, 0.923, 0.5019], ["H", "2i", 0.4127, 0.3784, 0.2288], ["H", "2i", 0.4647, 0.2608, 0.5073], ["H", "2i", 0.5156, 0.8174, 0.6147], ["Cu", "1a", 0, 0, 0], ["C", "2i", 0.0426, 0.7913, 0.6972], ["C", "2i", 0.0855, 0.6859, 0.5211], ["C", "2i", 0.1415, 0.6408, 0.0912], ["C", "2i", 0.2265, 0.7, 0.6161], ["C", "2i", 0.3104, 0.3853, 0.6934], ["C", "2i", 0.3271, 0.6407, 0.1614], ["C", "2i", 0.3644, 0.53, 0.6919], ["C", "2i", 0.3796, 0.7884, 0.1613], ["C", "2i", 0.4077, 0.8, 0.5534], ["C", "2i", 0.4349, 0.2336, 0.7641], ["C", "2i", 0.4569, 0.4872, 0.2334], ["O", "2i", 0.1717, 0.2557, 0.0304], ["O", "2i", 0.2706, 0.9355, 0.0969], ["Br", "2i", 0.3502, 0.0422, 0.7634]], "relaxed_in": "r²SCAN+rVV10", "starting_structure": "a measured one from the Crystallography Open Database"}, "ground_state": {"method": "r²SCAN+rVV10", "program": "dft", "energy_above_hull_meV_per_atom": 258}, "notes_on_the_results": {"notes": ["By their coarse meshes of k-points, the list's energies can be several meV off.", "The lowest orders that were compared lie within 1 meV per magnetic atom of each other, so in this method the crystal would order only below about 10 K, if at all, unless other pairs of spins couple more strongly.", "The magnetic order is undecided, since the lowest states are too close to rank with confidence. One of them has opposed spins and no net moment, and the values are for another.", "No state is clearly lower than this one, of those found from nine collinear starts. The list's distances and energies, per Cu, are from rougher runs with fewer k-points, on the structure relaxed from parallel spins. With the full k-points, and relaxed only where that promised a gain, the best other state lies 0.4 meV per Cu lower. That is so slight that parallel spins are shown by convention. The gap depends on the order: in r²SCAN+rVV10 and on the same k-points, another state, with opposed spins and no net moment, has a gap that is 0.05 eV wider. The list leaves out further states, from 0.0 up."]}}